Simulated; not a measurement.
{"step": "chd* → cyclo[CH2CHCHCHCHCH]* + H*", "covered_by": "dmpd*, 2 in the cell, or 1.3 a nm²", "abbreviations": {"dmpd": "2,4-dimethylpentadienyl, C7H11", "chd": "1,3-cyclohexadiene, C6H8"}, "face": "Ru(0001)", "about": "Part of a network of reactions for the thermal atomic layer deposition of Ru on itself. The slab was cut from the crystal at rev-vdW-DF2's lattice (a = 2.711, c = 4.276 Å), and is 6.4 Å thick, with its lowest 50% of atoms held. In rev-vdW-DF2's tests of this slab with Cl, CO and an adatom, a finer k-mesh than the energies' moved an energy of adsorption by up to 0.01 eV (0.5%), a wider cell (where the site was the same) by 0.01 eV (0.6%), and more held layers by 0.07 eV (3.3%), where the percentages are of those energies' mean size.", "method": "Plane-wave PAW DFT in our DFT code. rev-vdW-DF2 made the structures and vibrations, from starts that learned potentials proposed, and r²SCAN+rVV10, optB88-vdW and RPBE are single points on those structures. optB88-vdW is close kin to rev-vdW-DF2, so their agreement shows little. RPBE has no dispersion, so it binds large fragments too weakly, to the slab and to each other. A star marks what is adsorbed. Energies are electronic, with no zero-point energy unless they say so. PET-MAD ran with D3 dispersion. The slab is Ru100, with its lowest 50 atoms held, in a cell of 1.59 nm² by 25 Å, with a dipole correction. Its k-mesh is 2×2 shifted for structures and 3×3 shifted for energies, which are extrapolated from a Gaussian smearing of 0.2 eV. Each energy had a search for lower electronic states. rev-vdW-DF2's also tested for a magnet, and the other methods have spin only where it found one. In a bond or a structure the slab's atoms are marked (s) and the layer's (l), and z is from the slab's highest atom under the layer alone. Atoms count as bonded within 1.22 times the sum of their covalent radii plus 0.1 Å, and hollows of different stacking aren't told apart. Wavenumbers are with the slab held still, so by the reduced mass the stretch of a bond to one of its atoms is too low, by up to about half where that atom is much the lighter. The layer is held still too, so the stretch of a heavy atom's bond to one of its light atoms can be several times too low. The layer's copies are spectators, and whatever the equation names is added to them. Every structure has that same count, which stay whole on the slab but are arranged anew, and its energy is taken against the layer alone, as its own search arranged it, which needn't be the lowest way. What is added can squeeze the spectators into the rest of a small cell, which can cost more than on a wide face at this coverage. Only a metal atom that is added, bare or in a complex, may bond to spectators, and not if one of its ligands is their like. Any other bond to one counts as another species, and so as another step. Whether such a layer would form, or last at a process's temperature, isn't tested here. Each reactant and product is at its lowest found, in a cell of its own with the whole layer.", "the_layer_alone_in_rev-vdW-DF2": {"copies_by_their_bonds": {"C to 1 Ru (×3); C to 3 Ru (×2); H to 1 Ru": 2}}, "search": "The learned potential PET-MAD began 18 scans and 40 guesses with the bonds half made, tried tops in 64 further arrangements of the spectators, and refined the lowest. DFT tried 3 of its lowest paths, and a lower one may exist. Moves between sites, of the spectators too, are taken to be faster than the step.", "known_errors": ["Against 15 barriers of small molecules on Ru, Rh, Ir and NiAl, derived from measurements (three are those of functionals that match molecular beams, one of them RPBE), the mean absolute error was 0.41 eV (46% of the mean size) in rev-vdW-DF2, 0.50 (55%) in r²SCAN+rVV10, 0.35 (39%) in optB88-vdW and 0.16 (18%) in RPBE. On average rev-vdW-DF2 put the 7 from the gas 0.56 eV (77%) too low, the 5 splittings on the surface 0.29 eV (31%) too low and the 3 recombinations 0.28 eV (22%) too high. In rev-vdW-DF2, 29 differences between them of over 0.2 eV (0.87 on average) were 58% off, and 86% had the right sign. So rev-vdW-DF2 missed our pass mark (0.2 eV and 25%, with differences under 50% off and 85% right in sign). RPBE met it. Trends between faces are barely tested. No measured case had a halogen, a precursor or a large ligand, or was on Mo or a silicide.", "That check is of clean faces. Among spectators only two values were checked, water's binding among O on Ru and CO's barrier to burning among O on Rh (with 0.44 of a layer, against the measured 0.5), and the mean absolute error was 0.18 eV (20% of the mean size) in rev-vdW-DF2, 0.33 (37%) in r²SCAN+rVV10, 0.18 (21%) in optB88-vdW and 0.27 (30%) in RPBE. These are too few for a pass.", "A lower arrangement may exist. A fragment that is no step's reactant has seldom had such a start.", "Of 161 random states and tops on covered faces, a search twice as long from another seed found one lower by over 0.1 eV for 29 (18%), by 1.12 eV at most, and only a higher one for 25. It found one for 1 of the 2 that had none.", "In 14 random cases with no spin in the narrower cells, VASP's r²SCAN+rVV10 gave the saddles' heights over their two ends within 0.008 eV of this program's on average (1.0% of their mean size), and 0.04 eV at worst."], "outcome": "The top is a saddle that was converged on DFT's forces, with a negative curvature along its mode. DFT relaxations from its two sides gave the structures before and after it. Those could stop at 0.05 eV/Å, so either may be a shelf and no true minimum.", "top_above_the_reactants_eV": {"covered": {"rev-vdW-DF2": 0.15, "r²SCAN+rVV10": 0.18, "optB88-vdW": 0.2, "RPBE": 0.28, "range": "0.13 eV, 64% of their mean size (0.05 eV without RPBE)"}, "clean": {"rev-vdW-DF2": 0.02, "r²SCAN+rVV10": 0.02, "optB88-vdW": 0.09, "RPBE": 0.1}}, "top_above_the_free_molecule_eV": {"covered": {"rev-vdW-DF2": -1.98, "r²SCAN+rVV10": -2.29, "optB88-vdW": -1.81, "RPBE": 0.0, "range": "2.29 eV, 151% of their mean size (0.48 eV without RPBE)", "signs": "too near zero to tell"}, "clean": {"rev-vdW-DF2": -2.46, "r²SCAN+rVV10": -2.87, "optB88-vdW": -2.2, "RPBE": -0.62}}, "rise_of_the_top_from_the_clean_face_eV": {"rev-vdW-DF2": 0.48, "r²SCAN+rVV10": 0.58, "optB88-vdW": 0.38, "RPBE": 0.62, "range": "0.24 eV, 47% of their mean size (0.20 eV without RPBE)", "signs": "agree"}, "rates": {"about": "By transition-state theory, at kT/h over the highest in free energy of the top and the two sides, with no tunnelling, diffusion or count of equivalent paths. Where two fragments meet, a constant is per site, and is to be multiplied by both coverages. The adsorbate's atoms vibrate harmonically on a rigid slab, with imaginary modes and those under 50 cm⁻¹ raised to that, which understates the entropy of what is loosely bound. They leave out the layer's own vibrations and the entropy of its arrangements. The products apart have no energy here, so no rise to them is counted.", "°C": [200, 300, 400], "forward": {"rev-vdW-DF2_zero_point_change_to_the_top_eV": -0.11, "rev-vdW-DF2_prefactor_over_the_top_at_300_°C_per_s": "4.7e+12", "log10_rate_constant_per_s": {"rev-vdW-DF2": [12.2, 12.4, 12.5], "r²SCAN+rVV10": [11.9, 12.1, 12.2], "optB88-vdW": [11.7, 11.9, 12.0], "RPBE": [10.8, 11.2, 11.4], "range": [1.4, 1.2, 1.1], "range_without_RPBE": [0.5, 0.5, 0.5]}}, "from_the_gas": {"about": "Of an ideal gas that is trapped at every collision, and then either leaves or takes this step, on 15 sites a nm². It assumes a free way to where the path begins, which may be a ready hole in the layer, so the real chance may be orders of magnitude lower.", "collisions_per_site_and_s_at_10_Pa": [9000.0, 8200.0, 7600.0], "log10_chance_per_collision_if_the_way_in_is_free": {"rev-vdW-DF2": [0.0, 0.0, 0.0], "r²SCAN+rVV10": [0.0, 0.0, 0.0], "optB88-vdW": [0.0, 0.0, 0.0], "RPBE": [-4.3, -4.5, -4.5], "range": [4.3, 4.5, 4.5], "range_without_RPBE": [0.0, 0.0, 0.0]}}}, "in_rev-vdW-DF2": {"apart": {"chd*": "C to 2 Ru; C to 1 Ru (×3); H to 1 Ru", "H*": "H to 3 Ru"}, "along_the_path": {"before": {"eV_against_the_top_on_the_structures_mesh": 0.0, "parting_C7–H8_Å": 1.27, "bonded": "C to 1 Ru (×5); H to 1 Ru"}, "top": {"eV_against_the_top_on_the_structures_mesh": 0.0, "parting_C7–H8_Å": 1.34, "bonded": "C to 1 Ru (×5); H to 1 Ru"}, "after": {"eV_against_the_top_on_the_structures_mesh": -0.55, "parting_C7–H8_Å": 2.42, "bonded": "C to 2 Ru; C to 1 Ru (×4); H to 3 Ru"}}, "at_the_top": {"bonds_to_the_slab_Å": {"C1–Ru(s)": [2.44], "C3–Ru(s)": [2.15], "C5–Ru(s)": [2.29], "C7–Ru(s)": [2.33], "H8–Ru(s)": [1.76], "C13–Ru(s)": [2.16]}, "own_bonds_Å": {"C1–C3": 1.45, "C3–C5": 1.46, "C5–C7": 1.47, "C7–H8": 1.34, "C7–C10": 1.52, "C1–C13": 1.45, "C10–C13": 1.52}, "bader_charge_e": -0.46, "bader_charges_e": {"C1": -0.14, "C3": -0.12, "C5": -0.12, "C7": -0.07, "C10": 0.06, "C13": -0.12}, "work_function_eV": {"the_layer_alone": 3.85, "with_it": 3.53}, "wavenumbers_cm-1": "257i 96 116 134 245 273 312 417 512 524 539 624 662 728 775 823 829 868 901 914 953 988 1045 1086 1112 1145 1172 1238 1269 1317 1343 1356 1370 1414 1637 2843 2851 2909 2979 2997 3035 3063", "to_the_nearest_spectators_Å": ["H6–H(l) 1.88", "H9–H(l) 2.33"], "structure_Å": "C1 0.00 0.00 1.90; H2 -1.00 0.44 2.08; C3 0.11 -1.44 2.00; H4 -0.69 -2.00 2.48; C5 1.46 -2.01 2.02; H6 1.53 -3.04 2.35; C7 2.64 -1.18 2.31; H8 3.51 -0.95 1.32; H9 3.38 -1.70 2.93; C10 2.34 0.24 2.79; H11 2.12 0.18 3.88; H12 3.23 0.88 2.68; C13 1.16 0.85 2.07; H14 0.93 1.87 2.40; Ru(s) 1.19 0.77 -0.08; Ru(s) -0.19 -1.63 -0.12; Ru(s) 2.55 -1.66 0.03; H(l) 1.09 -4.87 2.21; H(l) 4.36 -3.77 2.47"}}, "notes": ["Some of the clean face's values are from a cell of another width."], "doubts": ["The barrier to getting through the layer from the gas has no estimate here, and may be what limits this step."], "run_times": ["a search for a fragment's layers with the learned potential PET-MAD (244 atoms): 5,777 s on 16 vCPUs (AMD EPYC).", "anneals by molecular dynamics, and relaxations with a learned potential, and not DFT (136 atoms): 109 s on one shared H100.", "relaxations with a learned potential, and not DFT (136 atoms): 1 s on one shared H100.", "rev-vdW-DF2 relaxation of a slab in our DFT code, 4 runs (136 atoms): 282 to 364 s each on 16 vCPUs (AMD EPYC).", "rev-vdW-DF2 single point on a slab in our DFT code, with a search for lower electronic states, 4 runs (136 to 150 atoms): 92 to 1,024 s each on 16 vCPUs (AMD EPYC).", "a search for a fragment's poses with the learned potential PET-MAD (114 atoms): 1,292 s on 16 vCPUs (Intel Xeon).", "a search for a step's saddles with the learned potential PET-MAD, 2 runs (114 to 150 atoms): 1,261 to 1,410 s each on 16 vCPUs (AMD EPYC, Intel Xeon).", "a search for a fragment's poses among spectators with the learned potential PET-MAD (150 atoms): 563 s on 16 vCPUs (AMD EPYC).", "rev-vdW-DF2 search for a saddle and its ends in our DFT code, with the learned potential PET-MAD choosing the steps (150 atoms): 4,462 s on 16 vCPUs (AMD EPYC).", "r²SCAN+rVV10 single point on a slab in our DFT code, with a search for lower electronic states, 2 runs (136 to 150 atoms): 343 to 489 s each on 16 vCPUs (AMD EPYC).", "optB88-vdW single point on a slab in our DFT code, with a search for lower electronic states, 2 runs (136 to 150 atoms): 145 to 237 s each on 16 vCPUs (AMD EPYC, Intel Xeon).", "RPBE single point on a slab in our DFT code, with a search for lower electronic states, 2 runs (136 to 150 atoms): 117 to 167 s each on 16 vCPUs (AMD EPYC).", "rev-vdW-DF2 force constants of an adsorbate by finite differences in our DFT code, 3 runs (150 atoms): 1,253 to 1,911 s each on 16 vCPUs (AMD EPYC, Intel Xeon)."]}